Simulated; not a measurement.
{"formula": "Zr5CoRu4", "space_group": "P4/mmm", "property": "relaxed structure and formation energy", "method": {"name": "r²SCAN", "program": "dft", "known_error": "On magnetic metals in our tests, it missed measured formation enthalpies by 0.08 eV per atom and volumes by 2% on average. Its competing phases and elements may have used any of our builds. Put on one zero, their energies agreed within 0.13 meV per atom in nine of ten, but about one magnetic run in fifty ended in another state."}, "notes": ["A learned potential took the relaxation's first steps, and DFT finished it. No distortion of lower symmetry was looked for, except any that an order of spins or orbitals brings, so the crystal may be unstable against one.", "The hull is built from a list of measured and predicted phases of these elements, in the same method. Most of those were relaxed by a learned potential and then loosely by DFT, which in a few left the potential's cell as it was.", "In our tests the cohesive energies of 22 transition metals missed by 0.4 eV per atom on average, and a compound carries its elements' errors in proportion.", "The states at the Fermi level are averaged over about 0.1 eV.", "A label such as Zr1 counts that element's sites, in the structure's order.", "The formation energy is relative to ω-Zr (lower in r²SCAN than its usual form), ferromagnetic fcc Co (lower in r²SCAN than its usual form) and hcp Ru.", "Our list of phases has no other structure of this formula, so none was compared.", "r²SCAN puts the magnetic metals Cr, Fe and Co too low in energy beside many of their compounds, so one that has been made can seem unstable, most of all where that element is among its competing phases. In our tests, the formation energies of CoSb, Co₂P, Zr₂Co, HfCo₂, FeGe, FeSi and Cr₃Si lay about 0.1 to 0.2 eV per atom above measured ones, but those of Pt's alloys with Cr or Fe (CrPt₃, FePt, FePt₃ and Fe₃Pt) lay about as far below.", "r²SCAN can give a metal moments that are too large, or that the real one lacks, and can choose the wrong order."], "caution": "Some of these results are doubtful; see the notes after them.", "structure": {"cell": {"a": 3.245, "c": 16.326}, "sites": [["Zr", "1a", 0, 0, 0], ["Zr", "2g", 0, 0, 0.2009], ["Zr", "2g", 0, 0, 0.4018], ["Co", "1d", 0.5, 0.5, 0.5], ["Ru", "2h", 0.5, 0.5, 0.1003], ["Ru", "2h", 0.5, 0.5, 0.3005]], "relaxed_in": "r²SCAN", "before_relaxation": {"source": "a calculated one from the Alexandria database", "space_group": "P4/mmm", "cell": {"a": 3.263, "c": 16.263}, "sites": [["Zr", "1a", 0, 0, 0], ["Zr", "2g", 0, 0, 0.2024], ["Zr", "2g", 0, 0, 0.4044], ["Co", "1d", 0.5, 0.5, 0.5], ["Ru", "2h", 0.5, 0.5, 0.1013], ["Ru", "2h", 0.5, 0.5, 0.3034]]}}, "values": {"formation_energy_eV_per_atom": -0.634, "energy_above_hull_meV_per_atom": 6, "cohesive_energy_eV_per_atom": 6.47, "band_gap_eV": 0.0, "states_at_fermi_level_per_eV_per_atom": 0.35, "unenhanced_sommerfeld_coefficient_mJ_per_K2_per_mol_of_atoms": 0.82, "density_g_per_cm3": 8.88, "volume_Å3_per_atom": 17.19, "magnetic_order": "ferromagnetic", "kind_of_order_is_decided_in_this_method": false, "net_moment_μB_per_formula_unit": 1.34, "dimensions_of_bonding": 3, "is_polar": false, "nearest_neighbours_Å": {"Zr–Co": 2.8, "Zr–Ru": 2.81}, "neighbours": {"Zr1": "8 Ru at 2.82 Å and 6 Zr (4 at 3.24 and 2 at 3.28 Å)", "Zr2": "8 Ru (4 at 2.81 and 4 at 2.82 Å) and 6 Zr (4 at 3.24 and 2 at 3.28 Å)", "Zr3": "4 Co at 2.80 Å, 4 Ru at 2.83 Å and 6 Zr (1 at 3.21, 4 at 3.24 and 1 at 3.28 Å)", "Co": "8 Zr at 2.80 Å, 4 Co at 3.24 Å and 2 Ru at 3.26 Å", "Ru1": "8 Zr at 2.82 Å and 6 Ru (4 at 3.24 and 2 at 3.27 Å)", "Ru2": "8 Zr (4 at 2.81 and 4 at 2.83 Å), 5 Ru (4 at 3.24 and 1 at 3.27 Å) and 1 Co at 3.26 Å"}, "lowest_mixture_of_other_formulas": [{"formula": "ZrRu", "space_group": "Pm-3m", "share_of_atoms": 0.8, "formation_energy_eV_per_atom": -0.72, "structure_is_from": "the Materials Project"}, {"formula": "ZrCo", "space_group": "Pm-3m", "share_of_atoms": 0.2, "formation_energy_eV_per_atom": -0.318, "structure_is_from": "the Materials Project"}], "energy_above_that_mixture_meV_per_atom": 6}, "notes_on_the_results": {"notes": ["The magnetic order is undecided, since the lowest states are too close to rank with confidence."]}, "run_times": {"relaxation_and_ground_state": ["The learned potential PET-OMat, first guess at the structure, which DFT may not use (10 atoms): 11 s on 4 vCPUs (AMD EPYC).", "r²SCAN single point, 6 runs (10 atoms): from 10 s (288 k-points, light settings) to 35 s (512 k-points, spin-polarised) on 4 vCPUs (AMD EPYC), summing to 2.1 min.", "r²SCAN single point, 9 runs (spin-polarised): from 14 s (20 atoms, 144 k-points, light settings) to 1.8 min (40 atoms, 128 k-points) on 16 vCPUs (AMD EPYC), summing to 5.7 min.", "r²SCAN relaxation, 3 runs (spin-polarised): from 16 s (10 atoms, 256 k-points, 5 steps) to 3.4 min (40 atoms, 128 k-points, 4 steps) on 16 vCPUs (AMD EPYC), summing to 5.5 min.", "r²SCAN single point with band energies (10 atoms, 512 k-points, bands at 141 k-points, spin-polarised): 22 s on 16 vCPUs (AMD EPYC).", "Together these used 3.2 vCPU-hours."]}}